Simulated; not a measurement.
{"material": "amorphous SiO₂/largely crystalline HfO₂ with an oxide layer of 75% In and 25% V", "family": "dipole layers between amorphous silica and largely crystalline hafnia", "design": {"dopant": "In", "codopant": "V", "share": 25}, "added_cations_1e14_per_cm2": {"In": 5.44, "V": 1.81}, "method": "Learned potentials made this structure. NEP89 quenched the two films, and PET-MAD relaxed them, and then, with every mass set to 25 u, melted the middle of the stack at 5000 K, held it at 3200 K for 4.5 ps, cooled it to 1400 K in 9 ps and then to 100 K, and relaxed it. r²SCAN at 500 eV (PAW, Γ point, dipole correction) then relaxed it for up to 12 steps, towards 0.12 eV/Å. Atoms tagged 0 stayed where the potentials put them, and those tagged 2 moved as one body. The undoped stacks' and crystalline oxides' values were calculated beforehand in the DFT code, with the same PAW files. A threshold shift is the vacuum step of a blank, which is the same stack with a layer of HfO₂, less this stack's.", "check_against_measurements": "This method missed its check: for six elements, differences between mean shifts were 0.32 V off, where 0.25 was allowed and predicting no change gives 0.44. That supports a large change's direction, and not its size. The other quantities are unchecked. No measured shift was compared for In. No measured shift was compared for V.", "limits": "There is no silicon channel, gate metal or fixed charge, and the layer was put at the interface by hand. The potentials have no explicit long-range electrostatics. PET-MAD's energies favour large dipoles more than r²SCAN's do, so it probably exaggerates differences between layers. The slab's free faces can set its gap. The melt's height is fixed by an assumed volume for each oxide, which the added thickness mostly repeats.", "note": "This is one small glass. Its step scatters from glass to glass by 0.6 to 1.2 V, depending on the layer, so only the mean of many is a prediction. A state's shares are as the DFT code divides it among the atoms, and another division would give other shares.", "zero_of_the_shifts": "The blank only adds HfO₂ to HfO₂, which should shift nothing, yet its vacuum step lies 0.26 ± 0.05 V from that of the stack with no layer, for an unknown cause. So the zero of these shifts is unsure by about that much, and those from the blank were mostly more negative than the measured ones. This layer's mean shift is negative from the blank and positive from the stack with no layer, so the calculation doesn't show which way it moves a threshold.", "threshold_shift_of_all_cells_V": {"mean": -0.093, "standard_error": 0.066, "cells": 123, "mean_from_the_stack_with_no_layer": 0.174}, "r2SCAN": {"vacuum_step_hafnia_less_silica_eV": -0.983, "slab_gap_eV": 2.329, "highest_filled_state_shares": {"O": 0.94, "Si": 0.0, "Hf": 0.05, "In": 0.0, "V": 0.01}, "lowest_empty_state_shares": {"O": 0.29, "Si": 0.01, "Hf": 0.02, "In": 0.02, "V": 0.67}, "threshold_shift_V": -0.033, "largest_force_left_eV_per_angstrom": 0.057, "dopants": {"In": {"effective_coordination_number": 4.25, "oxygen_bond_angstrom": 2.098, "share_of_its_oxygens_on_Si": 0.43, "share_of_its_oxygens_on_Hf": 0.43}, "V": {"effective_coordination_number": 3.94, "oxygen_bond_angstrom": 1.72, "share_of_its_oxygens_on_Si": 0.12, "share_of_its_oxygens_on_Hf": 0.75}}, "Si_O_Si_bridges": 44, "oxygens_on_one_Si": 8, "O_O_bonds": 0}, "structure_from_the_learned_potentials": {"cell_angstrom": [10.5, 10.5, 29.0], "elements": "O Si O O O Si Si Si Si O O Si O O O O Si O O O O O O Si O Si O O O O O Si O O O O Si O O Si O O Si O Si Si O O O Si Si Si Si O Si Si O Si O O O Si Si O O O O O O O O O O Hf O O O Hf Hf Hf O O O Hf O O O O Hf Hf Hf Hf O Hf Hf O O O O O Hf Hf O O O Hf Hf Hf O O O O O O O Hf O O O O O O O Hf O O Hf Hf Hf O O Hf O O O O Hf O O O O O O Hf In O O O O O O O O In O O O O In In O In V In V O", "tags": "1001110111111100000110001101011101111010101110000101000111010000011100012222111221212111111121221122212122212222111211122112121221112211221122121111111111111111111111", "positions_angstrom": [[5.308, 9.472, 12.193], [4.524, 10.298, 5.696], [1.972, 4.996, 6.242], [3.071, 10.402, 9.608], [1.336, 3.987, 10.105], [4.044, 2.402, 12.065], [3.104, 3.962, 6.812], [9.978, 6.084, 13.026], [5.83, 8.587, 10.883], [1.194, 8.562, 9.772], [8.484, 6.524, 12.508], [1.845, 9.8, 10.51], [3.546, 0.931, 12.551], [7.319, 3.543, 10.557], [4.598, 0.019, 7.334], [3.506, 0.895, 5.032], [0.924, 6.164, 6.707], [7.426, 4.479, 6.089], [9.435, 8.549, 8.406], [10.292, 4.732, 12.187], [8.833, 0.442, 12.252], [1.912, 10.171, 6.637], [0.801, 6.593, 8.276], [9.848, 1.529, 6.04], [0.644, 7.166, 12.819], [8.211, 6.963, 10.965], [3.828, 8.836, 5.472], [9.796, 2.481, 10.764], [4.62, 3.964, 6.145], [3.797, 3.465, 13.228], [3.388, 5.378, 10.9], [0.033, 7.66, 9.187], [3.237, 8.404, 7.99], [5.696, 2.198, 12.013], [5.772, 4.938, 12.113], [4.086, 6.647, 13.261], [3.759, 9.858, 12.689], [7.57, 10.186, 7.289], [7.596, 3.222, 13.276], [2.565, 8.672, 6.516], [0.672, 0.315, 10.893], [9.697, 3.078, 6.446], [6.648, 3.59, 12.031], [7.422, 8.39, 11.021], [4.547, 5.977, 11.868], [2.15, 1.126, 5.915], [9.974, 0.565, 7.353], [9.91, 5.659, 6.323], [6.497, 2.114, 6.676], [2.937, 4.195, 9.882], [7.138, 0.727, 6.105], [9.625, 0.872, 10.922], [8.919, 4.444, 6.795], [8.658, 4.427, 8.413], [4.135, 9.626, 8.618], [7.327, 4.559, 9.311], [5.447, 9.298, 9.491], [0.42, 3.472, 11.372], [6.092, 4.233, 8.291], [2.591, 9.156, 11.826], [2.488, 2.455, 6.811], [8.942, 10.105, 8.171], [6.124, 3.7, 6.748], [1.508, 7.546, 6.033], [8.492, 1.073, 5.26], [7.323, 6.034, 9.977], [8.808, 0.281, 9.635], [9.699, 6.973, 10.361], [3.309, 4.565, 8.277], [6.03, 0.002, 5.16], [0.724, 1.404, 5.183], [3.65, 2.851, 10.534], [3.572, 2.76, 22.15], [5.322, 3.877, 22.431], [0.075, 5.287, 21.949], [5.315, 5.248, 23.9], [8.87, 6.656, 19.774], [7.177, 0.411, 19.858], [7.023, 5.638, 19.917], [7.075, 1.294, 23.54], [7.072, 0.037, 21.958], [8.983, 1.398, 19.539], [1.821, 10.498, 23.912], [5.251, 2.963, 18.584], [7.069, 8.011, 22.141], [5.344, 9.435, 20.228], [1.713, 9.276, 20.308], [1.033, 0.885, 17.854], [1.779, 8.034, 18.627], [3.63, 0.37, 19.787], [0.182, 5.187, 19.772], [7.009, 5.572, 16.515], [3.56, 5.288, 21.949], [8.617, 3.106, 18.216], [8.826, 3.876, 22.434], [8.819, 5.251, 23.901], [6.612, 6.724, 15.014], [5.244, 4.17, 20.324], [8.827, 10.498, 23.91], [5.322, 10.499, 23.914], [5.32, 9.129, 22.441], [3.488, 5.429, 19.878], [3.569, 0.036, 21.957], [5.21, 8.811, 16.615], [0.074, 2.761, 22.152], [3.566, 6.539, 23.534], [1.822, 3.878, 22.437], [0.29, 0.265, 19.796], [0.074, 0.038, 21.953], [0.068, 8.012, 22.144], [5.326, 2.441, 23.96], [1.814, 7.691, 23.964], [5.412, 1.528, 20.095], [3.516, 6.738, 18.04], [3.513, 4.036, 18.389], [3.573, 1.292, 23.54], [6.958, 1.778, 17.913], [5.233, 6.682, 20.026], [6.861, 6.895, 18.103], [1.825, 2.441, 23.968], [5.32, 7.688, 23.962], [0.52, 6.227, 17.853], [8.998, 7.533, 16.619], [7.067, 6.541, 23.53], [6.908, 4.257, 18.488], [7.065, 5.287, 21.945], [5.155, 8.175, 18.569], [8.82, 9.129, 22.437], [0.074, 1.29, 23.541], [1.945, 1.317, 20.13], [1.757, 6.652, 20.03], [8.661, 8.244, 18.59], [7.076, 2.762, 22.147], [8.816, 7.691, 23.961], [7.06, 9.566, 18.308], [8.848, 4.145, 20.175], [1.818, 9.129, 22.438], [3.568, 8.012, 22.15], [1.819, 4.208, 20.387], [4.304, 1.26, 17.855], [1.819, 5.249, 23.911], [8.823, 2.442, 23.967], [8.716, 9.432, 20.305], [0.068, 6.543, 23.534], [1.963, 3.681, 14.077], [5.087, 7.19, 10.939], [9.941, 5.792, 14.661], [1.837, 2.888, 15.987], [9.593, 2.113, 16.589], [2.211, 5.497, 15.089], [1.032, 7.772, 15.807], [0.211, 3.515, 18.405], [1.238, 2.676, 12.51], [7.326, 1.17, 13.352], [0.004, 9.05, 18.426], [3.608, 9.162, 14.158], [6.407, 10.491, 14.754], [3.398, 9.265, 18.5], [5.579, 8.378, 14.615], [2.269, 7.382, 13.976], [5.401, 4.356, 16.502], [3.48, 5.065, 16.595], [0.669, 2.344, 17.14], [5.841, 0.309, 16.751], [10.362, 6.623, 16.202], [8.744, 4.699, 16.857]]}, "structure_after_r2SCAN": {"cell_angstrom": [10.5, 10.5, 29.0], "elements": "O Si O O O Si Si Si Si O O Si O O O O Si O O O O O O Si O Si O O O O O Si O O O O Si O O Si O O Si O Si Si O O O Si Si Si Si O Si Si O Si O O O Si Si O O O O O O O O O O Hf O O O Hf Hf Hf O O O Hf O O O O Hf Hf Hf Hf O Hf Hf O O O O O Hf Hf O O O Hf Hf Hf O O O O O O O Hf O O O O O O O Hf O O Hf Hf Hf O O Hf O O O O Hf O O O O O O Hf In O O O O O O O O In O O O O In In O In V In V O", "tags": "1001110111111100000110001101011101111010101110000101000111010000011100012222111221212111111121221122212122212222111211122112121221112211221122121111111111111111111111", "positions_angstrom": [[5.249, 9.402, 12.154], [4.524, 10.298, 5.696], [1.972, 4.996, 6.242], [3.073, 10.421, 9.585], [1.368, 3.902, 9.968], [4.072, 2.442, 12.048], [3.104, 3.962, 6.812], [10.017, 6.072, 12.885], [5.808, 8.555, 10.845], [1.2, 8.569, 9.746], [8.483, 6.361, 12.394], [1.824, 9.834, 10.46], [3.59, 0.957, 12.482], [7.324, 3.612, 10.58], [4.598, 0.019, 7.334], [3.506, 0.895, 5.032], [0.924, 6.164, 6.707], [7.426, 4.479, 6.089], [9.435, 8.549, 8.406], [10.513, 4.754, 12.073], [8.871, 0.538, 12.237], [1.912, 10.171, 6.637], [0.801, 6.593, 8.276], [9.848, 1.529, 6.04], [0.559, 7.285, 12.777], [8.196, 6.942, 10.909], [3.828, 8.836, 5.472], [9.746, 2.518, 10.619], [4.62, 3.964, 6.145], [3.694, 3.504, 13.17], [3.318, 5.377, 10.905], [0.039, 7.667, 9.175], [3.237, 8.404, 7.99], [5.724, 2.269, 12.074], [5.738, 4.978, 12.104], [4.081, 6.745, 13.194], [3.723, 9.89, 12.649], [7.57, 10.186, 7.289], [7.64, 3.323, 13.286], [2.565, 8.672, 6.516], [0.644, 0.355, 10.776], [9.697, 3.078, 6.446], [6.659, 3.657, 12.056], [7.397, 8.356, 11.05], [4.508, 5.993, 11.822], [2.15, 1.126, 5.915], [9.974, 0.565, 7.353], [9.91, 5.659, 6.323], [6.497, 2.114, 6.676], [2.961, 4.182, 9.855], [7.138, 0.727, 6.105], [9.604, 0.911, 10.865], [8.919, 4.444, 6.795], [8.658, 4.427, 8.413], [4.135, 9.626, 8.618], [7.322, 4.571, 9.296], [5.46, 9.298, 9.466], [0.44, 3.42, 11.22], [6.092, 4.233, 8.291], [2.532, 9.212, 11.797], [2.488, 2.455, 6.811], [8.942, 10.105, 8.171], [6.124, 3.7, 6.748], [1.508, 7.546, 6.033], [8.492, 1.073, 5.26], [7.298, 6.078, 9.882], [8.755, 0.266, 9.63], [9.696, 6.973, 10.337], [3.309, 4.565, 8.277], [6.03, 0.002, 5.16], [0.724, 1.404, 5.183], [3.733, 2.877, 10.498], [3.451, 2.625, 21.823], [5.202, 3.742, 22.104], [-0.045, 5.152, 21.622], [5.195, 5.113, 23.573], [8.772, 6.491, 19.45], [7.031, 0.25, 19.547], [6.917, 5.462, 19.581], [6.954, 1.159, 23.214], [6.952, -0.098, 21.632], [8.852, 1.225, 19.227], [1.7, 10.363, 23.586], [5.127, 2.782, 18.321], [6.949, 7.876, 21.815], [5.231, 9.283, 19.909], [1.662, 9.182, 19.956], [0.926, 0.697, 17.509], [1.687, 7.914, 18.235], [3.462, 0.194, 19.479], [0.062, 5.016, 19.472], [6.969, 5.443, 16.168], [3.44, 5.153, 21.622], [8.477, 2.926, 17.895], [8.705, 3.741, 22.107], [8.698, 5.116, 23.574], [6.725, 6.668, 14.69], [5.126, 4.019, 20.013], [8.707, 10.363, 23.584], [5.202, 10.364, 23.587], [5.199, 8.994, 22.114], [3.366, 5.296, 19.546], [3.448, -0.099, 21.63], [5.135, 8.603, 16.302], [-0.046, 2.626, 21.825], [3.445, 6.404, 23.208], [1.702, 3.743, 22.111], [0.176, 0.136, 19.474], [-0.047, -0.097, 21.626], [-0.052, 7.877, 21.818], [5.205, 2.306, 23.634], [1.694, 7.556, 23.637], [5.267, 1.37, 19.817], [3.43, 6.593, 17.716], [3.45, 3.908, 18.041], [3.453, 1.156, 23.214], [6.814, 1.604, 17.631], [5.13, 6.523, 19.703], [6.782, 6.734, 17.792], [1.704, 2.306, 23.641], [5.2, 7.553, 23.636], [0.428, 5.952, 17.553], [8.985, 7.369, 16.357], [6.947, 6.406, 23.203], [6.764, 4.083, 18.155], [6.944, 5.152, 21.618], [5.056, 8.009, 18.261], [8.7, 8.994, 22.11], [-0.046, 1.155, 23.214], [1.81, 1.21, 19.798], [1.639, 6.525, 19.655], [8.536, 8.1, 18.308], [6.956, 2.627, 21.82], [8.695, 7.556, 23.635], [6.934, 9.406, 17.991], [8.712, 3.989, 19.851], [1.698, 8.994, 22.111], [3.447, 7.877, 21.824], [1.715, 4.069, 20.051], [4.153, 1.103, 17.568], [1.698, 5.114, 23.584], [8.703, 2.306, 23.641], [8.56, 9.271, 20.0], [-0.052, 6.408, 23.208], [1.775, 3.695, 13.866], [5.049, 7.163, 10.838], [9.998, 5.65, 14.484], [1.686, 2.823, 15.73], [9.444, 1.928, 16.268], [2.129, 5.499, 14.849], [1.1, 7.738, 15.831], [0.077, 3.279, 18.133], [1.194, 2.547, 12.339], [7.418, 1.263, 13.41], [-0.123, 8.888, 18.167], [3.553, 9.211, 14.108], [6.396, 10.442, 14.56], [3.308, 9.112, 18.147], [5.566, 8.247, 14.324], [2.221, 7.475, 13.916], [5.357, 4.278, 16.064], [3.461, 4.959, 16.261], [0.528, 2.168, 16.83], [5.659, 0.132, 16.484], [10.381, 6.514, 15.996], [8.652, 4.512, 16.568]]}, "run_times": ["melt and quench of 2 cells with the learned potential PET-MAD, 64 runs (166 atoms): 2,128 to 5,548 s each on 4 vCPUs (AMD EPYC, Intel Xeon).", "r²SCAN relaxation, 127 runs (166 atoms): 118 to 1,987 s each on 16 vCPUs (AMD EPYC, Intel Xeon).", "HSE06 single point, 4 runs (166 atoms): 522 to 996 s each on 16 vCPUs (AMD EPYC, Intel Xeon)."]}